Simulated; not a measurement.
{"formula": "Ta4AlC2", "space_group": "Cmcm", "property": "core-level binding energy in X-ray photoemission", "of": {"line": "Al 2p3/2"}, "method": {"name": "HSE06 without the valence electrons' spin–orbit coupling, with a core electron lifted to the Fermi level on one atom in a supercell of 70 atoms, and the valence electrons relaxed (ΔSCF)", "program": "dft", "known_error": "In our tests without moments, this calculation in HSE06 missed 25 measured lines of B to Ti by 0.45 eV on average, mostly on the low side."}, "notes": ["The energies are the calculation's own, with no measured line to set their scale. In the supercell, the DFT code's search for a lower state of the electrons was off. Satellites, vibrations and surfaces are left out."], "values": {"binding_energy_from_the_fermi_level_eV": 71.74, "counted_from": "the Fermi level"}, "structure": {"cell": {"a": 3.259, "b": 10.555, "c": 11.223}, "sites": [["Ta", "4a", 0, 0, 0], ["Ta", "4c", 0, 0.4132, 0.25], ["Ta", "8f", 0, 0.2643, 0.608], ["Al", "4c", 0, 0.1055, 0.25], ["C", "8f", 0, 0.3636, 0.0608]], "relaxed_in": "r²SCAN", "starting_structure": "a calculated one from the Alexandria database"}, "ground_state": {"method": "r²SCAN", "program": "dft", "energy_above_hull_meV_per_atom": 113, "magnetic_order": "none"}, "notes_on_the_results": {"notes": ["The same calculation in plain r²SCAN gives 73.26 eV. Part of that difference is the core's own, and alike in all of the element's crystals."]}, "run_times": {"this_property": ["HSE06 single point (14 atoms, 180 k-points): 24 s on 16 vCPUs (AMD EPYC).", "HSE06 ΔSCF core-level binding energy from a ground state and a spin-polarised core-hole run (70 atoms, 36 k-points): 63 min on 32 vCPUs (Intel Xeon).", "r²SCAN single point (14 atoms, 180 k-points): 31 s on 4 vCPUs (Intel Xeon).", "r²SCAN ΔSCF core-level binding energy from a ground state and a spin-polarised core-hole run (70 atoms, 36 k-points): 2.7 min on 16 vCPUs (AMD EPYC).", "Together these used 34 vCPU-hours."]}}